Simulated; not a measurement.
{"formula": "K2Ag2TeSe4", "space_group": "C2/m", "property": "band gap", "method": {"name": "HSE06, without phonons or spin–orbit coupling, but for the values that name the coupling", "program": "dft", "known_error": "In our tests on 80 compounds of Cu or Ag, HSE06 missed the measured gap by 0.35 eV on average, and was usually too narrow."}, "notes": ["HSE06's band edges were sought on its k-mesh, at points where the ground state's bands lie at or near their edges, and where its own levels pointed to a narrower gap. So a place that symmetry doesn't fix is usually taken from those bands, and is only rough.", "The change that spin–orbit coupling makes to the gap is from HSE06 made self-consistent with it.", "Coordinates of k are in the reciprocal axes of the conventional cell.", "The remaining notes are on the crystal's structure and ground state.", "r²SCAN+rVV10 puts Cu's and Ag's filled d levels too high, so such a compound's gap is typically 0.6 to 1.1 eV too narrow, and can close."], "caution": "Some of these results are doubtful; see the notes after them.", "values": {"band_gap_eV": 0.22, "gap_type": "indirect", "valence_top_at": "Γ", "conduction_bottom_at": "zone-boundary point k = (1, 0, −0.5)", "least_direct_gap_eV": 0.41, "least_direct_gap_at": "near k = (0.25, 0, −0.5)", "band_gap_with_spin_orbit_eV": 0.16, "least_direct_gap_with_spin_orbit_eV": 0.35}, "structure": {"cell": {"a": 15.723, "b": 4.18, "c": 7.746, "beta": 111.7}, "sites": [["K", "4i", 0.1392, 0, 0.573], ["Ag", "4i", 0.3121, 0, 0.02], ["Te", "2a", 0, 0, 0], ["Se", "4i", 0.1918, 0, 0.2041], ["Se", "4i", 0.4895, 0, 0.2443]], "relaxed_in": "r²SCAN+rVV10", "starting_structure": "a calculated one from the Alexandria database"}, "ground_state": {"method": "r²SCAN+rVV10", "program": "dft", "energy_above_hull_meV_per_atom": 43, "band_gap_eV": 0.0, "band_gap_with_spin_orbit_eV": 0.0, "magnetic_order": "none"}, "notes_on_the_results": {"notes": ["In so narrow a gap the coupling may have inverted the bands, which this calculation doesn't check.", "The remaining notes are on the crystal's structure and ground state.", "Spin–orbit coupling takes the ground state's density of states at the Fermi level from 0.10 to 0.12 per eV per atom."]}, "run_times": {"this_property": ["HSE06 single point with band energies, 16 runs (9 atoms): from 15 s (48 k-points, bands at 10 k-points) to 61 s (80 k-points, bands at 9 k-points) on 16 vCPUs, summing to 9.8 min.", "HSE06 single point, 3 runs (9 atoms): from 13 s (80 k-points) to 23 s (36 k-points) on 16 vCPUs, summing to 51 s.", "HSE06+SOC single point with band energies, 4 runs (9 atoms, 48 k-points): from 3.4 min (bands at 1 k-point) to 4.3 min (bands at 10 k-points) on 32 vCPUs (Intel Xeon), summing to 15 min.", "Together these used 11 vCPU-hours."]}}